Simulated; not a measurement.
{"fragment": "SiCl2OC(CH3)(CHC(CH3)(O))", "formula": "SiC5H7O2Cl2", "face": "CsCl-type RuSi(110)", "about": "Part of a network of reactions for the thermal atomic layer deposition of RuSi on itself. The slab was cut from the crystal at rev-vdW-DF2's lattice (a = 2.931 Å), and is 6.3 Å thick, with its lowest 50% of atoms held and Ru and Si outermost. In rev-vdW-DF2 it had the lowest surface energy of 8 endings of 5 low-index faces that aren't polar, each in its smallest cell, at chemical potentials midway between those of the film's equilibria with its two neighbouring solids. In rev-vdW-DF2's tests of this slab with Cl, CO and an adatom, a finer k-mesh than the energies' moved an energy of adsorption by up to 0.03 eV (1.5%), a wider cell (where the site was the same) by 0.02 eV (1.1%), and more held layers by 0.04 eV (2.2%), where the percentages are of those energies' mean size. The film is taken to be this form of the crystal, though it may grow in another, or be amorphous.", "method": "Plane-wave PAW DFT. rev-vdW-DF2 made the structures and vibrations, from starts that learned potentials proposed, and r²SCAN+rVV10, optB88-vdW and RPBE are single points on those structures. optB88-vdW is close kin to rev-vdW-DF2, so their agreement shows little, and RPBE has no dispersion, so it binds large fragments too weakly. A star marks what is adsorbed. Each fragment is alone in its cell on a clean face, where a film that grows is crowded and rough. Energies are electronic, with no zero-point energy unless they say so. The slab is Ru56Si56, with its lowest 56 atoms held, in a cell of 1.70 nm² by 25 Å, with a dipole correction. Its k-mesh is 2×2 shifted for structures and 3×3 for energies, which are extrapolated from a Gaussian smearing of 0.2 eV. Each energy had a search for lower electronic states. rev-vdW-DF2's also tested for a magnet, and the other methods have spin only where it found one. Free molecules and solids were relaxed in rev-vdW-DF2 too, in cells and meshes of their own, and each method has one cutoff for them and the slab. Atoms count as bonded within 1.22 times the sum of their covalent radii plus 0.1 Å, and hollows of different stacking aren't told apart. Wavenumbers are with the slab held still, so by the reduced mass the stretch of a bond to one of its atoms is too low, by up to about half where that atom is much the lighter.", "search": "The learned potential PET-MAD relaxed 112 starts, which were made by docking it at random sites. It then tried 96 changes to the lowest. Another learned potential relaxed 144 more starts. DFT relaxed 4 of the proposed structures.", "known_errors": ["Against 9 binding energies of H, O and small molecules on Ru, Rh and Ir, derived from measurements, the mean absolute error was 0.33 eV (29% of the mean size) in rev-vdW-DF2, 0.49 (43%) in r²SCAN+rVV10, 0.33 (29%) in optB88-vdW and 0.29 (25%) in RPBE. In rev-vdW-DF2, all of them were too strong. RPBE's error is mostly that of NH₃ and two alkanes, which it binds too weakly or not at all. In rev-vdW-DF2, 7 differences between them of over 0.2 eV (0.61 on average) were 25% off, and 100% had the right sign. So rev-vdW-DF2 missed our pass mark (0.2 eV and 25%, with differences under 50% off and 85% right in sign). Trends between faces are barely tested. No measured case had a halogen, a precursor or a large ligand, or was on Mo or a compound.", "A random 75 early fragments were searched again, about three times as hard and from another seed. In rev-vdW-DF2 that found a state over 0.1 eV lower (3% of a mean formation energy) in 6 of them, by at most 0.8 eV. The larger ones among them had had about 50 to 65 starts on PET-MAD, where later ones have 112."], "first_starts_that_became_something_else_on_PET-MAD": {"cyclo[C(CH3)(CHC(CH3)(O))OSiCl2]*": 7, "cyclo[C(CH3)CHC(CH3)OSiClO]* + Cl*": 3, "cyclo[C(CH3)CHC(CH3)OSiCl2O]*": 2, "acac* + SiCl2*": 2, "others": 3}, "formation_energy_eV": {"reaction": "5 CH4(g) + 2 H2O(g) + SiH4(g) + 2 HCl(g) → SiCl2OC(CH3)(CHC(CH3)(O))* + 11.5 H2(g)", "rev-vdW-DF2": 1.15, "r²SCAN+rVV10": 1.59, "optB88-vdW": 1.0, "RPBE": 4.45, "range": "3.45 eV, 168% of their mean size (0.59 eV without RPBE)", "signs": "agree"}, "in_rev-vdW-DF2": {"bonded": "O to 1 Ru; C to 1 Ru (×2); Si to 1 Ru; Cl to 1 Ru", "bonds_to_the_slab_Å": {"O6–Ru(s)": [2.17], "C7–Ru(s)": [2.2], "C9–Ru(s)": [2.38], "Si15–Ru(s)": [2.34], "Cl17–Ru(s)": [2.65]}, "own_bonds_Å": {"C1–C5": 1.5, "C5–O6": 1.24, "C5–C7": 1.49, "C7–C9": 1.44, "C9–C10": 1.51, "C9–O14": 1.38, "O14–Si15": 1.7, "Si15–Cl16": 2.09, "Si15–Cl17": 2.19}, "bader_charge_e": -0.31, "bader_charges_e": {"C1": 0.01, "C5": 0.9, "O6": -1.1, "C7": -0.14, "C9": 0.45, "C10": 0.03, "O14": -1.35, "Si15": 2.06, "Cl16": -0.74, "Cl17": -0.67}, "work_function_eV": {"clean": 5.13, "with_it": 4.58}, "d_band_centre_of_the_bonded_atoms_when_clean_eV": -1.32, "largest_move_of_a_slab_atom_Å": 0.25, "wavenumbers_cm-1": "45 53 72 78 104 106 121 142 155 163 189 203 215 233 258 284 297 362 402 424 444 515 528 594 629 655 835 871 910 971 988 993 1008 1120 1176 1243 1327 1341 1355 1405 1408 1414 1427 1586 2912 2942 2981 2996 3010 3014 3061", "poses_and_their_eV_above_it_on_the_structures_mesh": [["O to 1 Ru; C to 1 Ru (×2); Si to 1 Ru; Cl to 1 Ru", 0.0], ["O to 1 Si; C to 1 Ru (×2); Si to 1 Ru and 1 Si; Cl to 1 Ru", 0.03], ["O to 1 Ru; C to 1 Ru (×2); Si to 1 Ru; Cl to 1 Ru", 0.07], ["C to 1 Ru (×2); O to 1 Si; Si to 1 Ru; Cl to 1 Ru", 0.14]], "structure_Å": "C1 0.00 0.00 4.20; H2 0.89 -0.28 4.78; H3 -0.21 1.06 4.42; H4 -0.85 -0.62 4.50; C5 0.29 -0.16 2.74; O6 -0.40 -0.96 2.08; C7 1.44 0.61 2.20; H8 1.47 1.63 2.61; C9 2.71 -0.07 2.28; C10 3.89 0.64 2.91; H11 3.93 1.70 2.61; H12 4.85 0.17 2.65; H13 3.78 0.58 4.00; O14 2.64 -1.41 2.60; Si15 3.69 -2.68 2.16; Cl16 4.99 -2.85 3.79; Cl17 2.25 -4.28 2.55; Ru(s) -0.36 -1.16 -0.08; Ru(s) 2.03 0.52 0.08; Ru(s) 4.39 -2.84 -0.07; Ru(s) 2.00 -4.53 -0.08"}, "run_times": ["a search for a fragment's poses with the learned potential PET-MAD (129 atoms): 867 s on 16 vCPUs (Intel Xeon).", "relaxations with a learned potential, and not DFT (129 atoms): 28 s on one shared H100.", "rev-vdW-DF2 relaxation of a slab, 5 runs (112 to 129 atoms): 51 to 561 s each on 16 vCPUs (AMD EPYC, Intel Xeon).", "rev-vdW-DF2 single point on a slab, with a search for lower electronic states, 4 runs (112 to 129 atoms): 32 to 808 s each on 16 vCPUs (AMD EPYC, Intel Xeon).", "r²SCAN+rVV10 single point on a slab, with a search for lower electronic states, 2 runs (112 to 129 atoms): 232 to 233 s each on 16 vCPUs (AMD EPYC).", "optB88-vdW single point on a slab, with a search for lower electronic states, 2 runs (112 to 129 atoms): 64 to 173 s each on 16 vCPUs (AMD EPYC, Intel Xeon).", "RPBE single point on a slab, with a search for lower electronic states, 2 runs (112 to 129 atoms): 51 to 71 s each on 16 vCPUs (AMD EPYC).", "rev-vdW-DF2 force constants of an adsorbate by finite differences in the DFT code, 3 runs (129 atoms): 967 to 1,428 s each on 16 vCPUs (AMD EPYC, Intel Xeon)."]}